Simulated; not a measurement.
{"formula": "CsErZnSe3", "space_group": "Cmcm", "property": "relaxed structure and ground state", "method": {"name": "revPBE+D3", "program": "our DFT code", "in_general": "The crystal is relaxed with density functional theory in our DFT code, a plane-wave PAW code, using revPBE+D3, with spin. That is revPBE, a GGA functional, with the D3(BJ) correction for dispersion forces. DFT starts from a learned potential's guess (PET-MAD or PET-OMat) where that lies near the starting structure, and from the starting structure too where the guess goes far. A few collinear magnetic orders are tried wherever a moment survives, and the relaxation keeps the starting symmetry unless such an order lowers it. All this is at 0 K, for perfectly ordered crystals, without zero-point energy, spin–orbit coupling or a Hubbard U.", "caveats": ["Holding 4f in the core can leave false steps in formation energy against La and Lu, which keep it in the valence. We haven't measured them in revPBE+D3. A frozen 4f shell overstates the lanthanides' contraction. In our r²SCAN tests against measured cells, insulators' volumes were typically 2% too large with Pr or Nd and 1 to 2% too small with Dy to Tm, against 0.5% too large with Y, La or Lu.", "Our PAW files hold the 4f electrons of Er in the core, as those of a trivalent ion, so its 4f moments and levels are left out unless a method treats that shell by name."]}, "notes": ["Er is calculated as trivalent, with its 4f electrons held in the core, so their moment and levels are left out. Its PAW file is pslibrary's, regenerated by Quantum ESPRESSO 7.5's atomic code with an added f projector that was set by agreement with VASP.", "Holding 4f in the core can leave false steps in formation energy against La and Lu, which keep it in the valence. We haven't measured them in revPBE+D3. A frozen 4f shell overstates the lanthanides' contraction. In our r²SCAN tests against measured cells, insulators' volumes were typically 2% too large with Pr or Nd and 1 to 2% too small with Dy to Tm, against 0.5% too large with Y, La or Lu."], "values": {"volume_Å3_per_atom": 28.93, "density_g_per_cm3": 5.76, "formation_energy_eV_per_atom": -1.396, "band_gap_eV": 2.24, "least_direct_gap_eV": 2.24, "magnetic_order_without_4f_moments": "none"}, "structure": {"cell": {"a": 4.068, "b": 15.89, "c": 10.743}, "sites": [["Cs", "4c", 0, 0.2574, 0.25], ["Er", "4a", 0, 0, 0], ["Zn", "4c", 0, 0.5395, 0.25], ["Se", "4c", 0, 0.9435, 0.25], ["Se", "8f", 0, 0.3813, 0.5552]], "relaxed_in": "revPBE+D3", "starting_structure": "a measured one from the Crystallography Open Database", "before_relaxation": {"space_group": "Cmcm", "cell": {"a": 4.117, "b": 15.816, "c": 10.857}, "sites": [["Cs", "4c", 0, 0.2589, 0.25], ["Er", "4a", 0, 0, 0], ["Zn", "4c", 0, 0.5405, 0.25], ["Se", "4c", 0, 0.9456, 0.25], ["Se", "8f", 0, 0.3819, 0.5566]]}}, "measured": ["Measured at 153 K: a = 4.117 Å, b = 15.816 Å and c = 10.857 Å (Mitchell et al., Inorganic Chemistry, 2002; COD 4317674). The relaxed volume is 1.8% smaller. In the measured cell, the relaxed fractional coordinates put every atom within 0.04 Å of its measured place."], "notes_on_the_results": {"notes": ["Relaxed CsErZnSe₃: space group Cmcm, 12 atoms in the primitive cell, 28.93 Å³ per atom, 5.76 g/cm³", "Neighbours: Cs has 8 Se (2 at 3.59, 4 at 3.66 and 2 at 3.82 Å). Er has 6 Se (2 at 2.83 and 4 at 2.84 Å) [ErSe₆ octahedron]. Zn has 4 Se (2 at 2.44 and 2 at 2.54 Å) [ZnSe₄ tetrahedron, angles 106 to 118°]. Se1 has 2 Zn at 2.54 Å (106° apart), 2 Er at 2.83 Å and 2 Cs at 3.59 Å. Se2 has 1 Zn at 2.44 Å, 2 Er at 2.84 Å and 3 Cs (2 at 3.66 and 1 at 3.82 Å). The shortest Er–Zn distance is 3.43 Å.", "Formation energy: −1.396 eV per atom, from bcc Cs (space group Im-3m), hcp Er (space group P6_3/mmc), hcp Zn (space group P6_3/mmc) and trigonal Se (space group P3_121).", "Magnetism: no moments survive from a start with parallel spins. Er's 4f moment is left out, since its 4f electrons are held in the core.", "Band gap (revPBE+D3): 2.24 eV, direct, at Γ. The conduction bands are as low at the zone-boundary point k = (0, 1, 0), to within 0.01 eV. Here k is in the reciprocal axes of the conventional cell."]}, "run_times": {"this_calculation": ["The learned potential PET-OMat, first guess at the structure, which DFT may not use (12 atoms): 10 s on 4 vCPUs (AMD EPYC).", "Our DFT code, revPBE+D3 single point, 2 runs (12 atoms): 15 s (120 k-points) and 44 s (48 k-points, spin-polarised) on 4 vCPUs (Intel Xeon).", "Our DFT code, revPBE+D3 relaxation (12 atoms, 48 k-points, 7 steps): 98 s on 4 vCPUs (Intel Xeon).", "Our DFT code, revPBE+D3 single point with band energies, 2 runs (12 atoms, 48 k-points): 11 s (bands at 8 k-points) and 22 s (bands at 49 k-points) on 4 vCPUs (Intel Xeon).", "s-dftd3, D3 dispersion energies at several volumes (12 atoms): 1 s on 4 vCPUs (AMD EPYC).", "Together these used 13 vCPU-minutes."]}}